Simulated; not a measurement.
{"formula": "Tl2Hg3Te4", "space_group": "C2/c", "property": "relaxed structure and ground state", "method": {"name": "LDA", "program": "dft", "in_general": "The crystal is relaxed with density functional theory in a plane-wave PAW code, using LDA, the local density approximation, with spin. DFT starts from a learned potential's guess (PET-MAD or PET-OMat) where that lies near the starting structure, and from the starting structure too where the guess goes far. A few collinear magnetic orders are tried wherever a moment survives, and the relaxation keeps the starting symmetry unless such an order lowers it. All this is at 0 K, for perfectly ordered crystals, without zero-point energy, spin–orbit coupling, a Hubbard U or long-range dispersion forces.", "caveats": ["Spin–orbit coupling, which is left out, may narrow or close this gap. In our tests on 202 insulators with thallium, pooled over methods from PBE and r²SCAN to hybrids and G₀W₀, it took 0.15 eV off the gap in the median, and up to 1.0.", "Its PAW files were made for PBE, and in tests two programs' LDA formation energies typically differed by 0.01 eV per atom, and by 0.02 in oxides."]}, "values": {"volume_Å3_per_atom": 29.71, "density_g_per_cm3": 9.45, "formation_energy_eV_per_atom": -0.147, "band_gap_eV": 0.36, "least_direct_gap_eV": 0.36, "magnetic_order": "none"}, "structure": {"cell": {"a": 12.336, "b": 7.393, "c": 13.309, "beta": 118.23}, "sites": [["Tl", "8f", 0.1493, 0.0835, 0.0393], ["Hg", "4e", 0, 0.1404, 0.25], ["Hg", "8f", 0.0609, 0.3705, 0.6476], ["Te", "8f", 0.1114, 0.3702, 0.4395], ["Te", "8f", 0.1928, 0.0956, 0.7796]], "relaxed_in": "LDA", "starting_structure": "a measured one from the Crystallography Open Database", "before_relaxation": {"space_group": "C2/c", "cell": {"a": 12.648, "b": 7.357, "c": 13.701, "beta": 117.48}, "sites": [["Tl", "8f", 0.1516, 0.0912, 0.0383], ["Hg", "4e", 0, 0.1381, 0.25], ["Hg", "8f", 0.0692, 0.3858, 0.6519], ["Te", "8f", 0.1053, 0.3702, 0.4337], ["Te", "8f", 0.185, 0.0987, 0.7702]]}}, "measured": ["Measured at an unlisted temperature: a = 12.648 Å, b = 7.357 Å, c = 13.701 Å and β = 117.48° (Johnsen et al., Chemistry of Materials, 2011; COD 4000819). The relaxed volume is 5.5% smaller. In the measured cell, the relaxed fractional coordinates put every atom within 0.15 Å of its measured place."], "notes_on_the_results": {"notes": ["Relaxed Tl₂Hg₃Te₄: space group C2/c, 18 atoms in the primitive cell, 29.71 Å³ per atom, 9.45 g/cm³", "Neighbours: Tl has 5 Te at 3.24 to 3.74 Å, 1 Hg at 3.36 Å and 1 Tl at 3.54 Å [1 more Te at 3.97 Å]. Hg1 has 4 Te (2 at 2.80 and 2 at 2.82 Å) [HgTe₄ tetrahedron, angles 103 to 121°]. Hg2 has 4 Te (2 at 2.68, 1 at 3.11 and 1 at 3.19 Å, the nearest two 160° apart) and 1 Tl at 3.36 Å [HgTe₄, with angles of 73 to 160°]. Te1 has 3 Hg (1 at 2.68, 1 at 2.80 and 1 at 3.11 Å) and 2 Tl at 3.24 and 3.56 Å. Te2 has 3 Hg (1 at 2.68, 1 at 2.82 and 1 at 3.19 Å, the nearest two 100° apart) and 3 Tl (1 at 3.26, 1 at 3.28 and 1 at 3.74 Å). The shortest Hg–Hg distance is 3.68 Å.", "DFT ends in this structure both from the starting structure and from a learned potential's guess.", "Formation energy: −0.147 eV per atom, from hcp Tl (space group P6_3/mmc), solid Hg (space group R-3m) and trigonal Te (space group P3_121).", "Magnetism: no moments survive from a start with parallel spins.", "Band gap (LDA): 0.36 eV, direct, at Γ. Spin–orbit coupling, which is left out, may narrow or close this gap. In our tests on 202 insulators with thallium, pooled over methods from PBE and r²SCAN to hybrids and G₀W₀, it took 0.15 eV off the gap in the median, and up to 1.0."]}, "run_times": {"this_calculation": ["LDA single point, 5 runs (18 atoms): from 7 s (24 k-points, light settings) to 18 s (81 k-points) on 4 vCPUs (AMD EPYC), summing to 65 s.", "LDA single point, 2 runs (18 atoms, 120 k-points): 10 to 23 s each on 16 vCPUs.", "LDA relaxation (18 atoms, 32 k-points, 10 steps): 18 s on 16 vCPUs (AMD EPYC).", "LDA relaxation (18 atoms, 15 k-points, 6 steps): 18 s on 4 vCPUs (AMD EPYC).", "LDA single point with band energies (18 atoms, 50 k-points, bands at 73 k-points): 15 s on 16 vCPUs (Intel Xeon).", "LDA single point with band energies (18 atoms, 50 k-points, bands at 5 k-points): 15 s on 4 vCPUs (AMD EPYC).", "Together these used 24 vCPU-minutes."]}}